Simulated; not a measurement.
{"formula": "CuFeS2", "space_group": "I-42d", "property": "the gap and the moments in HISS, a hybrid with two range separations", "method": {"name": "a middle-range hybrid, starting from the crystal as relaxed in r²SCAN", "program": "dft", "run_in": "HISS", "in_general": "HISS has exact exchange only at middle range (Lucero et al., 2012). Spin–orbit coupling and zero-point motion are left out. Allowing for those, in our tests it usually beat HSE06 in main-group semiconductors above 1.5 eV (tetrahedral ones mostly within 0.3), copper and silver halides, and wide-gap ionic crystals, though there it stays too narrow. Narrower gaps were too wide, and transition-metal oxides' by up to 3 eV. The DFT code gives the levels and the moments, and our own scripts find the band edges among them.", "caveats": ["The authors of HISS fitted its three parameters partly to the band gaps of a small set of solids, and this crystal may have been among them."]}, "notes": ["The DFT code calculated the crystal as relaxed in r²SCAN, with no atom moved and in its magnetic order, in HISS, which has exact exchange only at middle range, on PBE: at most 36%, where two electrons are 0.8 Å apart, and none where they meet or are far apart."], "values": {"band_gap_by_HISS_in_eV": 2.05, "excess_of_the_least_direct_gap_over_the_band_gap_by_HISS_in_eV": 0.14}, "structure": {"cell": {"a": 5.262, "c": 10.398}, "sites": [["Cu", "4a", 0, 0, 0], ["Fe", "4b", 0, 0, 0.5], ["S", "8d", 0.2548, 0.25, 0.125]], "relaxed_in": "r²SCAN", "starting_structure": "a measured one from the Crystallography Open Database"}, "notes_on_the_results": {"notes": ["Band gap (HISS): 2.05 eV, indirect, from the zone-boundary point k = (0.5, 0.5, 0) to the zone-boundary point k = (0.5, 0, 0.5). The least direct gap is 2.19 eV, at the zone-boundary point k = (0.5, 0.5, 0). r²SCAN's own gap is 0.48 eV, from the zone-boundary point k = (0.5, 0.5, 0) to the zone-boundary point k = (0, 0, 1), and its least direct gap is 0.71 eV. Here k is in the reciprocal axes of the conventional cell.", "Moments in HISS: Fe 3.77 (3.36 before) μB, with a net moment of 0.00 μB per formula unit."]}, "run_times": {"this_calculation": ["HISS single point with band energies (8 atoms, 75 k-points, bands at 6 k-points, spin-polarised): 4.9 min on 16 vCPUs (AMD EPYC)."]}}